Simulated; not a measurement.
{"series": "Core levels of the products of the adsorption of the metal carbonyls on bare Cu(111)", "what_changes": "the metal", "about": "These values are gathered from the members' own records, and the series may have further members that aren't given here. A pair of members is compared in the methods that have both. The methods disagree on it if two put it in opposite orders, each by more than any stated margin, and it's otherwise too close to tell if one is within that margin. Signs are counted likewise. A percentage is null where the mean size is within the margin. Agreement between methods doesn't show that they're right.", "quantities": [{"quantity": "shift of the named atom's line from the free molecule's, in eV", "methods_and_checks": ["Plane-wave PAW DFT in VASP 6.6.1, as the difference of total energies with and without a core hole, corrected on a surface for the hole's periodic images. Each functional takes the same structure, which r²SCAN+rVV10 in our DFT code relaxed, mostly from a learned potential's proposal. Each element's binding energies are tied to one measured line, so the functionals' agreement on their size shows little, and it's their changes between members that test them. The runs have a frozen core, and on our test molecules r²SCAN's 2p shifts of Al, Si, P and S were on average 6 to 7% larger than all-electron PySCF's, by up to 0.6 eV, and some metals' were off by as large a share or more. A small shift whose initial- and final-state parts nearly cancel can be off by a larger one. A member with unlike atoms of an element gives the sort that its note names. Unless the quantity names an element, that atom can be of another element from one member to the next, as the one that binds comes first. Outside metals each face has its own zero, its vacuum level, so a change of binding energy between faces includes that of their potentials, and spectra wouldn't show it as it stands. Members can differ in their site and coverage, and their own records have the known errors."], "members": [{"member": "Cr(CO)6", "note": "2p3/2 of Cr in C5CrO5, bonded to 5 C, and to 2 Cu of the surface; counted from free Cr(CO)6's Cr bonded to 6 C; its sort is unchecked against measurements", "r²SCAN": -2.48, "RPBE": -2.6, "PBEsol": -2.46}, {"member": "Fe(CO)5", "note": "2p3/2 of Fe in C4FeO4, bonded to 4 C, and to 3 Cu of the surface; counted from free Fe(CO)5's Fe bonded to 5 C; its sort is unchecked against measurements", "r²SCAN": -3.4, "RPBE": -3.44, "PBEsol": -3.27}], "agreement": {"margin": 0.1, "all methods": {"on_each_member's_sign": {"agree": 2, "disagree": 0}, "on_each_pair's_order": {"agree": 1, "disagree": 0}}, "RPBE against r²SCAN": {"on_each_member's_sign": {"agree": 2, "disagree": 0}, "on_each_pair's_order": {"agree": 1, "disagree": 0}, "mean_difference": -0.08, "mean_absolute_difference_as_percent_of_the_mean_size": 2.7, "mean_absolute_difference_in_changes_between_members_as_percent_of_their_mean_size": 8.7}, "PBEsol against r²SCAN": {"on_each_member's_sign": {"agree": 2, "disagree": 0}, "on_each_pair's_order": {"agree": 1, "disagree": 0}, "mean_difference": 0.075, "mean_absolute_difference_as_percent_of_the_mean_size": 2.6, "mean_absolute_difference_in_changes_between_members_as_percent_of_their_mean_size": 12.0}}}, {"quantity": "C 1s binding energy from the Fermi level, in eV", "methods_and_checks": ["Plane-wave PAW DFT in VASP 6.6.1, as the difference of total energies with and without a core hole, corrected on a surface for the hole's periodic images. Each functional takes the same structure, which r²SCAN+rVV10 in our DFT code relaxed, mostly from a learned potential's proposal. Each element's binding energies are tied to one measured line, so the functionals' agreement on their size shows little, and it's their changes between members that test them. The runs have a frozen core, and on our test molecules r²SCAN's 2p shifts of Al, Si, P and S were on average 6 to 7% larger than all-electron PySCF's, by up to 0.6 eV, and some metals' were off by as large a share or more. A small shift whose initial- and final-state parts nearly cancel can be off by a larger one. A member with unlike atoms of an element gives the sort that its note names. Unless the quantity names an element, that atom can be of another element from one member to the next, as the one that binds comes first. Outside metals each face has its own zero, its vacuum level, so a change of binding energy between faces includes that of their potentials, and spectra wouldn't show it as it stands. Members can differ in their site and coverage, and their own records have the known errors."], "members": [{"member": "Cr(CO)6", "note": "1s of C in CO, bonded to O, and to Cu of the surface; its sort is unchecked against measurements", "r²SCAN": 286.17, "RPBE": 285.97, "PBEsol": 286.21}, {"member": "Fe(CO)5", "note": "1s of C in CO, bonded to O, and to 3 Cu of the surface; its sort is unchecked against measurements", "r²SCAN": 285.66, "RPBE": 285.57, "PBEsol": 285.8}, {"member": "W(CO)6", "note": "1s of C in CO, bonded to O, and to 3 Cu of the surface; its sort is unchecked against measurements", "r²SCAN": 285.61, "RPBE": 285.51, "PBEsol": 285.75}], "agreement": {"margin": 0.1, "all methods": {"on_each_member's_sign": {"agree": 3, "disagree": 0}, "on_each_pair's_order": {"agree": 2, "disagree": 0, "too_close_to_tell": 1}}, "RPBE against r²SCAN": {"on_each_member's_sign": {"agree": 3, "disagree": 0}, "on_each_pair's_order": {"agree": 2, "disagree": 0, "too_close_to_tell": 1}, "mean_difference": -0.13, "mean_absolute_difference_as_percent_of_the_mean_size": 0.0, "mean_absolute_difference_in_changes_between_members_as_percent_of_their_mean_size": 19.6}, "PBEsol against r²SCAN": {"on_each_member's_sign": {"agree": 3, "disagree": 0}, "on_each_pair's_order": {"agree": 2, "disagree": 0, "too_close_to_tell": 1}, "mean_difference": 0.107, "mean_absolute_difference_as_percent_of_the_mean_size": 0.0, "mean_absolute_difference_in_changes_between_members_as_percent_of_their_mean_size": 17.9}}}, {"quantity": "O 1s binding energy from the Fermi level, in eV", "methods_and_checks": ["Plane-wave PAW DFT in VASP 6.6.1, as the difference of total energies with and without a core hole, corrected on a surface for the hole's periodic images. Each functional takes the same structure, which r²SCAN+rVV10 in our DFT code relaxed, mostly from a learned potential's proposal. Each element's binding energies are tied to one measured line, so the functionals' agreement on their size shows little, and it's their changes between members that test them. The runs have a frozen core, and on our test molecules r²SCAN's 2p shifts of Al, Si, P and S were on average 6 to 7% larger than all-electron PySCF's, by up to 0.6 eV, and some metals' were off by as large a share or more. A small shift whose initial- and final-state parts nearly cancel can be off by a larger one. A member with unlike atoms of an element gives the sort that its note names. Unless the quantity names an element, that atom can be of another element from one member to the next, as the one that binds comes first. Outside metals each face has its own zero, its vacuum level, so a change of binding energy between faces includes that of their potentials, and spectra wouldn't show it as it stands. Members can differ in their site and coverage, and their own records have the known errors."], "members": [{"member": "Cr(CO)6", "note": "1s of O in C5CrO5, bonded to C; its sort is unchecked against measurements", "r²SCAN": 532.19, "RPBE": 532.14, "PBEsol": 532.19}, {"member": "Fe(CO)5", "note": "1s of O in C4FeO4, bonded to C; its sort is unchecked against measurements", "r²SCAN": 531.63, "RPBE": 531.59, "PBEsol": 531.68}, {"member": "W(CO)6", "note": "1s of O in CO, bonded to C; its sort is unchecked against measurements", "r²SCAN": 531.36, "RPBE": 531.33, "PBEsol": 531.44}], "agreement": {"margin": 0.1, "all methods": {"on_each_member's_sign": {"agree": 3, "disagree": 0}, "on_each_pair's_order": {"agree": 3, "disagree": 0}}, "RPBE against r²SCAN": {"on_each_member's_sign": {"agree": 3, "disagree": 0}, "on_each_pair's_order": {"agree": 3, "disagree": 0}, "mean_difference": -0.04, "mean_absolute_difference_as_percent_of_the_mean_size": 0.0, "mean_absolute_difference_in_changes_between_members_as_percent_of_their_mean_size": 2.4}, "PBEsol against r²SCAN": {"on_each_member's_sign": {"agree": 3, "disagree": 0}, "on_each_pair's_order": {"agree": 3, "disagree": 0}, "mean_difference": 0.0433, "mean_absolute_difference_as_percent_of_the_mean_size": 0.0, "mean_absolute_difference_in_changes_between_members_as_percent_of_their_mean_size": 9.6}}}, {"quantity": "shift from the substrate's own line, of a surface atom that the species has changed, in eV", "methods_and_checks": ["Plane-wave PAW DFT in VASP 6.6.1, as the difference of total energies with and without a core hole, corrected on a surface for the hole's periodic images. Each functional takes the same structure, which r²SCAN+rVV10 in our DFT code relaxed, mostly from a learned potential's proposal. Each element's binding energies are tied to one measured line, so the functionals' agreement on their size shows little, and it's their changes between members that test them. The runs have a frozen core, and on our test molecules r²SCAN's 2p shifts of Al, Si, P and S were on average 6 to 7% larger than all-electron PySCF's, by up to 0.6 eV, and some metals' were off by as large a share or more. A small shift whose initial- and final-state parts nearly cancel can be off by a larger one. A member with unlike atoms of an element gives the sort that its note names. Unless the quantity names an element, that atom can be of another element from one member to the next, as the one that binds comes first. Outside metals each face has its own zero, its vacuum level, so a change of binding energy between faces includes that of their potentials, and spectra wouldn't show it as it stands. Members can differ in their site and coverage, and their own records have the known errors."], "members": [{"member": "Cr(CO)6", "note": "2p3/2 of surface Cu bonded to 9 Cu, and to C of the species; the mean of 2 at -0.14 and 1 at 0.64 in r²SCAN; its sort is unchecked against measurements", "r²SCAN": 0.12, "RPBE": 0.11, "PBEsol": 0.11}, {"member": "Fe(CO)5", "note": "2p3/2 of surface Cu bonded to 9 Cu, and to C of the species; its sort is unchecked against measurements", "r²SCAN": 0.21, "RPBE": 0.2, "PBEsol": 0.2}, {"member": "W(CO)6", "note": "2p3/2 of surface Cu bonded to 9 Cu, and to C of the species; its sort is unchecked against measurements", "r²SCAN": 0.21, "RPBE": 0.2, "PBEsol": 0.2}], "agreement": {"margin": 0.1, "all methods": {"on_each_member's_sign": {"agree": 3, "disagree": 0}, "on_each_pair's_order": {"agree": 0, "disagree": 0, "too_close_to_tell": 3}}, "RPBE against r²SCAN": {"on_each_member's_sign": {"agree": 3, "disagree": 0}, "on_each_pair's_order": {"agree": 0, "disagree": 0, "too_close_to_tell": 3}, "mean_difference": -0.01, "mean_absolute_difference_as_percent_of_the_mean_size": 5.6, "mean_absolute_difference_in_changes_between_members_as_percent_of_their_mean_size": null}, "PBEsol against r²SCAN": {"on_each_member's_sign": {"agree": 3, "disagree": 0}, "on_each_pair's_order": {"agree": 0, "disagree": 0, "too_close_to_tell": 3}, "mean_difference": -0.01, "mean_absolute_difference_as_percent_of_the_mean_size": 5.6, "mean_absolute_difference_in_changes_between_members_as_percent_of_their_mean_size": null}}}]}